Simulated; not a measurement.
{"formula": "NaZnCrCl6", "space_group": "P-31c", "property": "magnetic ground state among collinear orders", "method": {"name": "r²SCAN+U (U = 1 eV on Cr)", "program": "dft", "known_error": "On oxides and halides with a U in our tests, it told rightly whether a magnet has a net moment or is an antiferromagnet in 158 of 184, missed measured ordered moments by 0.3 μB on average, and gave an order to 10 of 11 that really have none. Its competing phases and elements may have used any of our builds. Put on one zero, their energies agreed within 0.13 meV per atom in nine of ten, but about one magnetic run in fifty ended in another state."}, "notes": ["The moments are spins alone, and a site's is that within a sphere whose radius is about 0.4 of its atom's shortest bond.", "In our tests on five chlorides and bromides, the gap in r²SCAN with a U was up to 1.5 eV too narrow.", "The nearest spins form triangles, whose three spins can't all be opposed. So a non-collinear order, which this search leaves out, may be lower."], "caution": "Some of these results are doubtful; see the notes after them.", "values": {"magnetic_order": "antiferromagnetic", "kind_of_order_is_decided_in_this_method": false, "net_moment_μB_per_formula_unit": 0.0, "site_moments_μB": {"Cr": [2.74, -2.74]}, "list_of_orders": [{"order": "the ground state's order (spins opposed in 2/3 of the Cr–Cr pairs at 6.22 Å and 1/3 at 7.09 Å)", "energy_meV_per_magnetic_atom": -0.3}, {"order": "spins opposed in 2/3 of the Cr–Cr pairs at 6.22 Å and half at 7.09 Å", "energy_meV_per_magnetic_atom": -0.3}, {"order": "spins opposed in 2/3 of the Cr–Cr pairs at 6.22 Å and 2/3 at 7.09 Å", "energy_meV_per_magnetic_atom": -0.3}, {"order": "parallel spins", "energy_meV_per_magnetic_atom": 0}]}, "structure": {"cell": {"a": 6.216, "c": 12.223}, "sites": [["Na", "2b", 0, 0, 0], ["Zn", "2c", "1/3", "2/3", 0.25], ["Cr", "2d", "2/3", "1/3", 0.25], ["Cl", "12i", 0.0114, 0.3676, 0.639]], "relaxed_in": "r²SCAN+U (U = 1 eV on Cr)", "starting_structure": "a calculated one from the Alexandria database"}, "ground_state": {"method": "r²SCAN+U", "program": "dft", "energy_above_hull_meV_per_atom": 21}, "notes_on_the_results": {"notes": ["By their coarse meshes of k-points, the list's energies can be several meV off.", "The lowest orders that were compared lie within 1 meV per magnetic atom of each other, so in this method the crystal would order only below about 10 K, if at all, unless other pairs of spins couple more strongly.", "The magnetic order is undecided, since the lowest states are too close to rank with confidence. One of them has a net moment of 3.0 μB per formula unit, and the values are for another. Spins are opposed in 2/3 of the Cr–Cr pairs at 6.22 Å and in 1/3 at 7.09 Å. The spins form (100) layers 1.8 to 3.6 Å apart, two up and two down. With its spins parallel, the net moment is 3.00 μB per formula unit, which counts the spin outside the spheres too.", "This is the lowest state found from seven collinear starts. The list's distances and energies, per Cr, are from rougher runs with fewer k-points, on the structure relaxed from parallel spins. With the full k-points, and relaxed only where that promised a gain, this state lies 0.3 meV per Cr below parallel spins. Relaxing this order promised next to no gain, so its structure is the one to which the parallel start relaxed. In the rougher runs, an opposed order at −0.3 meV per Cr has a gap in r²SCAN+U that is 0.10 eV wider than parallel spins'. The list leaves out further states, from +0.1 up."]}}